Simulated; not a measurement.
{"formula": "TaC", "space_group": "Fm-3m", "property": "lattice thermal conductivity", "of": {"temperature_K": 600}, "method": {"name": "the phonons' Boltzmann equation with three-phonon, four-phonon and isotope scattering but none by electrons, and wave-like tunnelling between branches, on forces from r²SCAN", "program": "The DFT code, phono3py 4.13 and FourPhonon 1.3, with our own scripts for the force constants", "known_error": "In our test on six metals, against the lattice's part in published calculations that have the electrons' scattering, three came within 15% and three were about 2 to 4 times too high, and four carbides and nitrides that we checked for their high values were 4 to 9 times too high."}, "notes": ["The conductivity is a mean over directions, for the perfect lattice as it is at 0 K, whether or not that survives to this temperature.", "The force constants were fitted to the forces in 72 randomly displaced supercells, without the long-range forces of Born charges, which need a gap.", "In r²SCAN the crystal has no gap, or one of under 0.1 eV. Heat that electrons carry, which is most of a good metal's, is left out, and so is their scattering of phonons. In our test, InAs, InSb and black phosphorus, whose calculated gaps are under 0.1 eV, came within 13% of their measured conductivities. Cu, TiC and θ-TaN came within 15% of the lattice's part in published calculations that have that scattering, but W was 4 times as high. Al was about 2 to 3.5 times as high as published even without it.", "The strongest bonds set the cubic forces' share, which says little of a loosely held atom.", "The carriers' medians are weighted by the heat that each mode carries, and that of the free path needn't be the product of the other two. These medians follow whichever modes still carry the heat, so more scattering can raise them.", "Branches are counted from the lowest at each wavevector.", "The phonons' mesh has 9,261 wavevectors, and a listed mode's share of the heat is that of all its equivalent wavevectors together. The modes nearest Γ also stand for the longer waves that the mesh misses, so their shares, and those of the lowest frequencies, depend on the mesh. The four-phonon rates are sampled at random, so the lifetime and share of a mode that is scattered mostly that way can be far off.", "The grains' walls are taken to scatter every phonon.", "The heat capacity and the diffusivity too are the vibrations' alone.", "The supercells' electrons are smeared by 0.2 eV, which weakens any anomaly that comes from the Fermi surface.", "Wavevectors q are in the reciprocal axes of the conventional cell.", "The values leave out spin–orbit coupling."], "caution": "Some of these results are doubtful; see the notes after them.", "structure": {"cell": {"a": 4.462}, "sites": [["Ta", "4a", 0, 0, 0], ["C", "4b", 0.5, 0.5, 0.5]], "relaxed_in": "r²SCAN", "starting_structure": "a measured one from the Crystallography Open Database"}, "values": {"conductivity_W_per_m_K": 42, "isotopically_pure_conductivity_W_per_m_K": 43, "conductivity_in_100_nm_grains_W_per_m_K": 23, "lattice_thermal_diffusivity_mm2_per_s": 12, "isochoric_heat_capacity_MJ_per_m3_K": 3.42, "heat_carriers": {"median_free_path_nm": 79, "median_speed_km_per_s": 2.4, "median_lifetime_ps": 28, "percent_of_heat_capacity_that_carries_half_the_heat": 3.5}, "frequency_below_which_heat_is_carried_cm-1": {"50%": 116, "90%": 154}, "percent_of_heat_by_frequency_cm-1": {"0 to 40": 4, "40 to 60": 1, "60 to 80": 8, "80 to 100": 18, "100 to 120": 26, "120 to 140": 21, "140 to 160": 16, "160 to 180": 3, "over 180": 4}, "percent_of_heat_by_branch": {"1": 25, "2": 35, "3": 36, "4": 2, "5": 1, "6": 1}, "modes_that_carry_the_most_heat": [{"branch": 3, "at": "q = (1/7, 1/7, 1/21)", "equivalent_wavevectors": 24, "frequency_cm-1": 93, "speed_km_per_s": 5.5, "lifetime_ps": 83, "percent_of_heat": 3.5}, {"branch": 3, "at": "q = (2/21, 2/21, 2/21)", "equivalent_wavevectors": 8, "frequency_cm-1": 73, "speed_km_per_s": 5.9, "lifetime_ps": 170, "percent_of_heat": 3.0}, {"branch": 3, "at": "q = (4/21, 2/21, 2/21)", "equivalent_wavevectors": 24, "frequency_cm-1": 102, "speed_km_per_s": 5.1, "lifetime_ps": 57, "percent_of_heat": 2.0}, {"branch": 3, "at": "q = (1/21, 1/21, 1/21)", "equivalent_wavevectors": 8, "frequency_cm-1": 37, "speed_km_per_s": 6.0, "lifetime_ps": 75, "percent_of_heat": 1.9}, {"branch": 3, "at": "q = (5/21, 1/7, 1/21)", "equivalent_wavevectors": 48, "frequency_cm-1": 119, "speed_km_per_s": 4.2, "lifetime_ps": 38, "percent_of_heat": 1.9}, {"branch": 3, "at": "q = (4/21, 2/21, 0)", "equivalent_wavevectors": 24, "frequency_cm-1": 95, "speed_km_per_s": 5.0, "lifetime_ps": 48, "percent_of_heat": 1.6}, {"branch": 3, "at": "q = (4/21, 4/21, 2/21)", "equivalent_wavevectors": 24, "frequency_cm-1": 123, "speed_km_per_s": 4.7, "lifetime_ps": 46, "percent_of_heat": 1.4}, {"branch": 2, "at": "q = (3/7, 1/7, 1/21)", "equivalent_wavevectors": 48, "frequency_cm-1": 108, "speed_km_per_s": 2.4, "lifetime_ps": 88, "percent_of_heat": 1.3}], "heat_capacity_weighted_anharmonic_linewidth_percent_of_frequency": 0.97, "cubic_forces_at_classical_thermal_displacements_percent_of_harmonic": 17, "four_phonon_percent_of_heat_carrying_phonons_scattering": 66, "tunnelling_percent_of_conductivity": 0}, "ground_state": {"method": "r²SCAN", "program": "dft", "energy_above_hull_meV_per_atom": 0, "magnetic_order": "none"}, "notes_on_the_results": {"notes": ["Its phonons live so long that scattering by electrons, which is left out, may well dominate. So the conductivity may be several times too high, and fall too fast with temperature.", "The conductivity would be 5% lower in the relaxation-time approximation.", "Our own correction for the longest sound waves, which phono3py's mesh samples poorly, gives 2% of the conductivity.", "No value is given without four-phonon scattering, since it came out over three times as high or unphysical, as can happen where a mode has almost no three-phonon decay on the mesh.", "A separate calculation of its harmonic spectrum, by frozen waves, found no imaginary mode at its own wavevectors."]}, "run_times": {"this_property": ["Drawing of randomly displaced supercells: 1 s on 4 vCPUs (AMD EPYC).", "r²SCAN single point, 72 runs: from 4 s (18 atoms, 90 k-points) to 38 s (30 atoms, 147 k-points) on 16 vCPUs, summing to 18 min.", "r²SCAN single point, 4 runs: from 22 s to 24 s (both of those: 16 atoms, 96 k-points) on 4 vCPUs (AMD EPYC), summing to 93 s.", "phono3py and FourPhonon, phonon Boltzmann transport with three-phonon scattering and randomly sampled four-phonon processes, after a fit of force constants to given forces (2 atoms, 9,261 three-phonon q-points): 1.7 min on 16 vCPUs (AMD EPYC).", "Together these used 5.3 vCPU-hours."]}}